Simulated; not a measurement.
{"fragment": "Ru(PF3)2", "formula": "RuP2F6", "covered_by": "P*, 6 in the cell, or 6.2 a nm²", "face": "CsCl-type RuSi(110)", "about": "Part of a network of reactions for the thermal atomic layer deposition of RuSi on itself. The slab was cut from the crystal at rev-vdW-DF2's lattice (a = 2.931 Å), and is 6.3 Å thick, with its lowest 50% of atoms held and Ru and Si outermost. In rev-vdW-DF2 it had the lowest surface energy of 8 endings of 5 low-index faces that aren't polar, each in its smallest cell, at chemical potentials midway between those of the film's equilibria with its two neighbouring solids. In rev-vdW-DF2's tests of this slab with Cl, CO and an adatom, a finer k-mesh than the energies' moved an energy of adsorption by up to 0.03 eV (1.5%), a wider cell (where the site was the same) by 0.02 eV (1.1%), and more held layers by 0.04 eV (2.2%), where the percentages are of those energies' mean size. The film is taken to be this form of the crystal, though it may grow in another, or be amorphous.", "method": "Plane-wave PAW DFT in our DFT code. rev-vdW-DF2 made the structures and vibrations, from starts that learned potentials proposed, and r²SCAN+rVV10, optB88-vdW and RPBE are single points on those structures. optB88-vdW is close kin to rev-vdW-DF2, so their agreement shows little. RPBE has no dispersion, so it binds large fragments too weakly, to the slab and to each other. A star marks what is adsorbed. Energies are electronic, with no zero-point energy unless they say so. PET-MAD ran with D3 dispersion. The slab is Ru32Si32, with its lowest 32 atoms held, in a cell of 0.97 nm² by 25 Å, with a dipole correction. Its k-mesh is 2×2 shifted for structures and 3×3 for energies, which are extrapolated from a Gaussian smearing of 0.2 eV. Each energy had a search for lower electronic states. rev-vdW-DF2's also tested for a magnet, and the other methods have spin only where it found one. In a bond or a structure the slab's atoms are marked (s) and the layer's (l), and z is from the slab's highest atom under the layer alone. Atoms count as bonded within 1.22 times the sum of their covalent radii plus 0.1 Å, and hollows of different stacking aren't told apart. Wavenumbers are with the slab held still, so by the reduced mass the stretch of a bond to one of its atoms is too low, by up to about half where that atom is much the lighter. The layer is held still too, so the stretch of a heavy atom's bond to one of its light atoms can be several times too low. The layer serves as the surface. Its atoms stay near their places in the lowest arrangement found in which all touch the slab, and none of the slab's moves by over about 1.8 Å. Each energy is taken against that layer alone. Whatever the equation names is added to the whole layer. Whether such a layer would form, or last at a process's temperature, isn't tested here.", "the_layer_alone_in_rev-vdW-DF2": {"copies_by_their_bonds": {"P to 2 Ru and 1 Si": 6}, "contacts_of_bonding_length_between_copies": {"P–P": 3}}, "known_errors": ["Against 9 binding energies of H, O and small molecules on Ru, Rh and Ir, derived from measurements, the mean absolute error was 0.33 eV (29% of the mean size) in rev-vdW-DF2, 0.49 (43%) in r²SCAN+rVV10, 0.33 (29%) in optB88-vdW and 0.29 (25%) in RPBE. In rev-vdW-DF2, all of them were too strong. RPBE's error is mostly that of NH₃ and two alkanes, which it binds too weakly or not at all. In rev-vdW-DF2, 7 differences between them of over 0.2 eV (0.61 on average) were 25% off, and 100% had the right sign. So rev-vdW-DF2 missed our pass mark (0.2 eV and 25%, with differences under 50% off and 85% right in sign). Trends between faces are barely tested. No measured case had a halogen, a precursor or a large ligand, or was on Mo or a compound.", "In all 26 whole reactions that were checked against tabulated enthalpies (of metal halides, carbonyls and RuO₄), all four methods put the way from the gaseous precursor to the film too far uphill, by a mean 1.6 to 1.9 eV a molecule (47% to 57% of the mean size). Their spread doesn't show this error, and how it's shared among the steps is unknown.", "That check is of clean faces. Among spectators only two values were checked, water's binding among O on Ru and CO's barrier to burning among O on Rh (with 0.44 of a layer, against the measured 0.5), and the mean absolute error was 0.18 eV (20% of the mean size) in rev-vdW-DF2, 0.33 (37%) in r²SCAN+rVV10, 0.18 (21%) in optB88-vdW and 0.27 (30%) in RPBE. These are too few for a pass.", "A lower arrangement may exist. A fragment that is no step's reactant has seldom had such a start.", "Of 161 random states and tops on covered faces, a search twice as long from another seed found one lower by over 0.1 eV for 29 (18%), by 1.12 eV at most, and only a higher one for 25. It found one for 1 of the 2 that had none.", "In 14 random cases with no spin in the narrower cells, VASP's r²SCAN+rVV10 gave the saddles' heights over their two ends within 0.008 eV of this program's on average (1.0% of their mean size), and 0.04 eV at worst."], "search": "The learned potential PET-MAD relaxed 112 starts, and then 96 changes to the lowest. Another learned potential relaxed the lowest again, with more starts. DFT relaxed 5 of the proposed structures.", "reaction": "Ru(solid) + 6 HF(g) + 2 PH3(g) → Ru(PF3)2* + 6 H2(g)", "its_energy_eV": {"covered": {"rev-vdW-DF2": -4.67, "r²SCAN+rVV10": -5.27, "optB88-vdW": -5.04, "RPBE": -2.85, "range": "2.42 eV, 54% of their mean size (0.60 eV without RPBE)", "signs": "agree"}, "clean": {"rev-vdW-DF2": -4.48, "r²SCAN+rVV10": -5.18, "optB88-vdW": -4.85, "RPBE": -2.79}}, "rise_from_the_clean_face_eV": {"rev-vdW-DF2": -0.19, "r²SCAN+rVV10": -0.08, "optB88-vdW": -0.2, "RPBE": -0.06, "range": "0.14 eV, 106% of their mean size (0.12 eV without RPBE)", "signs": "agree"}, "in_rev-vdW-DF2": {"bonded": "Ru to 2 P and 2 Ru and 1 Si", "bonded_on_the_clean_face": "Ru to 2 Ru and 2 Si", "bonds_to_the_slab_Å": {"Ru1–P(l)": [2.3, 2.55], "Ru1–Si(s)": [2.57], "Ru1–Ru(s)": [2.77, 2.94]}, "own_bonds_Å": {"Ru1–P3": 2.22, "F2–P3": 1.57, "P3–F4": 1.57, "P3–F5": 1.58, "Ru1–P7": 2.2, "F6–P7": 1.58, "P7–F8": 1.58, "P7–F9": 1.58}, "bader_charge_e": -0.01, "bader_charges_e": {"Ru1": -0.02, "F2": -0.79, "P3": 2.4, "F4": -0.79, "F5": -0.8, "F6": -0.8, "P7": 2.38, "F8": -0.8, "F9": -0.79}, "work_function_eV": {"the_layer_alone": 5.25, "with_it": 5.36}, "wavenumbers_cm-1": "30 34 43 55 56 72 84 116 155 190 196 207 245 269 295 347 349 357 370 483 500 791 812 817 819 839 856", "structure_Å": "Ru1 0.00 0.00 2.27; F2 1.33 1.32 4.97; P3 1.50 0.18 3.90; F4 1.71 -1.02 4.90; F5 3.02 0.44 3.54; F6 -2.96 -1.09 3.26; P7 -1.64 -0.35 3.70; F8 -2.31 0.89 4.40; F9 -1.36 -1.20 5.00; Si(s) -1.56 0.58 0.32; Ru(s) 1.12 0.67 -0.17; Ru(s) -0.59 -1.71 -0.05; P(l) 1.06 2.26 1.75; P(l) 0.58 -2.21 2.02"}, "doubts": ["Some of these results are doubtful; see the notes after them."], "notes_on_the_results": {"doubts": ["Ru(PF3)2* moves an atom of the slab or the layer by 1.2 Å, so it doesn't simply lie on the face as that was cut."]}, "run_times": ["a search for a fragment's layers with the learned potential PET-MAD (84 atoms): 1,433 s on 16 vCPUs (AMD EPYC).", "anneals by molecular dynamics, and relaxations with a learned potential, and not DFT (70 atoms): 105 s on one shared H100.", "relaxations with a learned potential, and not DFT, 2 runs (70 to 79 atoms): 1 to 25 s each on one shared H100.", "rev-vdW-DF2 relaxation of a slab in our DFT code, 10 runs (70 to 79 atoms): 43 to 239 s each on 16 vCPUs (AMD EPYC, Intel Xeon).", "rev-vdW-DF2 single point on a slab in our DFT code, with a search for lower electronic states, 4 runs (70 to 79 atoms): 13 to 330 s each on 16 vCPUs (AMD EPYC, Intel Xeon).", "a search for a fragment's poses with the learned potential PET-MAD (79 atoms): 578 s on 16 vCPUs (Intel Xeon).", "r²SCAN+rVV10 single point on a slab in our DFT code, with a search for lower electronic states, 2 runs (70 to 79 atoms): 211 to 259 s each on 16 vCPUs (Intel Xeon).", "optB88-vdW single point on a slab in our DFT code, with a search for lower electronic states, 2 runs (70 to 79 atoms): 33 to 61 s each on 16 vCPUs (AMD EPYC, Intel Xeon).", "RPBE single point on a slab in our DFT code, with a search for lower electronic states, 2 runs (70 to 79 atoms): 27 to 40 s each on 16 vCPUs (AMD EPYC, Intel Xeon).", "rev-vdW-DF2 force constants of an adsorbate by finite differences in our DFT code, 2 runs (79 atoms): 263 to 600 s each on 16 vCPUs (AMD EPYC, Intel Xeon)."]}